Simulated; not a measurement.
{"formula": "Sr3Pt2Sn3", "space_group": "Cmcm", "property": "optical response and colour of a metal", "method": {"name": "r²SCAN", "program": "dft", "known_error": "In our tests on 21 metals, its reflectance near 633 nm missed the measured one by 4 percentage points in the median, but by 19 to 28 in copper, TiN and AuAl₂, and in an earlier test by 38 in VN."}, "notes": ["The spectrum is that of independent particles, without local fields or spin–orbit coupling. The free electrons' damping isn't calculated, but taken as 0.1 eV. The transitions between bands are smeared by 0.1 eV, and their lifetimes, which would smooth peaks and dips, are left out.", "A reflectance is a flat surface's at normal incidence, and the colour is that of its mirror reflection in daylight. They and ε are means over polarisations. The film is free-standing and has that mean ε, and the sunlight is AM1.5G. The sphere is far smaller than the wavelength, and a value for a range is a mean over photon energy.", "The lowest plasmon is taken as the first energy at which ε₁ rises through zero with an ε₂ under 2, or under 5 if that zero is sharp. The strongest peak of energy loss can lie far higher. Over 8 eV ε₁ often grazes zero, so the plasmon can be many eV wide, and another zero could have counted. Its energy hasn't been tested against measurement."], "structure": {"cell": {"a": 4.695, "b": 11.563, "c": 16.105}, "sites": [["Sr", "4c", 0, 0.1389, 0.25], ["Sr", "8f", 0, 0.4274, 0.1106], ["Pt", "8f", 0, 0.287, 0.6044], ["Sn", "4c", 0, 0.8382, 0.25], ["Sn", "8f", 0, 0.1452, 0.0361]], "relaxed_in": "r²SCAN", "starting_structure": "a calculated one from the Alexandria database"}, "values": {"unscreened_plasma_energy_of_free_electrons_eV": 3.24, "least_unscreened_plasma_energy_over_polarisations_eV": 2.25, "polarisation_of_plasmon_and_onset": "along a", "lowest_plasmon_eV": 11.71, "interband_onset_eV": null, "reflectance_percent": {"450 nm": 46, "550 nm": 43, "633 nm": 45, "650 nm": 46}, "permittivity_at_633_nm": {"ε1": 0.76, "ε2": 13}, "interband_ε2": {"0.5 eV": 46, "0.75 eV": 25, "1 eV": 21, "1.25 eV": 15, "1.5 eV": 14, "2 eV": 13, "3 eV": 8.7, "5 eV": 5.8}, "colour_CIELAB": {"L*": 72, "a*": 3, "b*": -1, "C*": 3}, "sunlight_absorbed_by_an_opaque_piece_percent": 49, "daylight_through_a_10_nm_film_percent": 36, "width_of_hyperbolic_range_eV": 0.0, "absorption_of_a_small_sphere_in_water_um2_per_um3": {"400 to 700 nm": 21, "700 to 1350 nm": 8.5}, "mean_interband_ε2_from_800_to_2500_nm": 22}, "ground_state": {"method": "r²SCAN", "program": "dft", "energy_above_hull_meV_per_atom": 25, "magnetic_order": "none"}, "notes_on_the_results": {"notes": ["The free electrons' plasma energy is 3.24 eV (4.2 along a, 2.3 along b and 3.0 along c). The plasmon is given for light polarised along a, where the crystal conducts best. That polarisation's ε₁ first rises through zero at 3.18 eV, but with an ε₂ of 6.9 that is too damped to count as a plasmon. The lowest zero that is sharp, or has little loss, is the plasmon at 11.71 eV.", "For light polarised along a, the ε₂ of the transitions between bands is already over 1 at 0.3 eV, the lowest energy that is looked at, so no onset is given. A clear window, in which it stays under 1 just above the plasmon, is looked for only where the plasmon lies under 5 eV.", "At 633 nm, by axis, ε is −0.24 + 12i along a, 2.5 + 13i along b and 0.04 + 14i along c. Depending on the polarisation, it reflects 45% along a, 44% along b and 47% along c, a contrast of 3 points.", "The absorption of a small sphere of it in water has no strong, clear peak between 0.5 and 5 eV, but rises to 71 μm² per μm³ by 5 eV. The sphere's plasmon needs ε₁ near −3.5 and a small ε₂.", "From 0.66 eV to 2.72 eV, ε₁ is negative for one polarisation and positive for another, and that is the widest of several such stretches. But to count as hyperbolic it has to be larger in size than ε₂ in both, and no such range is 0.05 eV wide. Within that stretch it comes nearest at 0.84 eV, where ε is −19 + 29i along a, 7.3 + 24i along b and −16 + 28i along c."]}, "run_times": {"this_property": ["r²SCAN single point with independent-particle optics (16 atoms, 160 k-points, 40-point k-mesh for the optics, 280 bands, k·p interpolation between the k-points): 82 s on 16 vCPUs (AMD EPYC)."]}}